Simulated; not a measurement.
{"formula": "BiMo2F11", "space_group": "Ibam", "property": "altermagnetism and spin splitting", "method": {"name": "r²SCAN+U (U = 2.7 eV on Mo)", "program": "dft", "known_error": "Its classing of a given order agreed with a second analysis for all 137 antiferromagnets in our tests, so it is as sure as the calculated order and structure."}, "notes": ["The values leave out spin–orbit coupling.", "The remaining notes are on the crystal's structure and ground state.", "The gap in r²SCAN+U may be too narrow, but a U on Mo or W can also open a gap in a crystal that is really a metal.", "r²SCAN+U can choose the wrong magnetic order, or give one to a crystal that really has none."], "structure": {"cell": {"a": 7.585, "b": 9.803, "c": 10.862}, "sites": [["Bi", "4a", 0, 0, 0.25], ["Mo", "8j", 0.1376, 0.3201, 0], ["F", "4d", 0.5, 0, 0], ["F", "8j", 0.1319, 0.7189, 0], ["F", "16k", 0.0985, 0.19, 0.1387], ["F", "16k", 0.2391, 0.0703, 0.3716]], "relaxed_in": "r²SCAN+U (U = 2.7 eV on Mo)", "starting_structure": "a calculated one from the Alexandria database"}, "values": {"is_altermagnet": false, "largest_spin_moment_within_a_sphere_μB": 1.15, "best_other_order_less_best_altermagnet_meV_per_magnetic_atom": -6.7}, "ground_state": {"method": "r²SCAN+U", "program": "dft", "energy_above_hull_meV_per_atom": 14, "magnetic_order": "antiferromagnetic"}, "notes_on_the_results": {"notes": ["In the calculated order, spins are opposed in all of the Mo–Mo pairs at 4.03 Å and in all at 4.10 Å. The real crystal's pattern can be another.", "It isn't an altermagnet, since a translation takes one spin's atoms to the other's, which makes the two spins' bands the same at every k-point. Of the orders that were searched, the best altermagnet lies 6.7 meV per Mo higher. That compares the best order of each sort on the structure and k-points of the search's rougher runs, and so leaves out what each gains by relaxing."]}}